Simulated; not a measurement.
{"formula": "ZrPN3", "space_group": "C2/c", "property": "lattice thermal conductivity", "of": {"temperature_K": 300}, "method": {"name": "the phonons' Boltzmann equation with three-phonon, four-phonon and isotope scattering, and wave-like tunnelling between branches, on forces from r²SCAN", "program": "The DFT code, phono3py 4.13 and FourPhonon 1.3, with our own scripts for the force constants", "known_error": "In our test of r²SCAN near 300 K on 44 crystals that are bonded in three dimensions, it lay typically 13% above single crystals' measured values and 50% above polycrystals', and one in ten was off by a factor of 2."}, "notes": ["The crystal is taken as perfectly ordered, and any mixing of its elements on one kind of site, as in a solid solution, would usually lower the conductivity, and greatly if their masses differ widely.", "The conductivity is a mean over directions, for the perfect lattice as it is at 0 K, whether or not that survives to this temperature.", "The force constants were fitted to the forces in 70 randomly displaced supercells, with Born charges found by perturbation theory with r²SCAN.", "The strongest bonds set the cubic forces' share, which says little of a loosely held atom.", "The carriers' medians are weighted by the heat that each mode carries, and that of the free path needn't be the product of the other two. These medians follow whichever modes still carry the heat, so more scattering can raise them.", "Branches are counted from the lowest at each wavevector.", "The phonons' mesh has 350 wavevectors, and a listed mode's share of the heat is that of all its equivalent wavevectors together. The modes nearest Γ also stand for the longer waves that the mesh misses, so their shares, and those of the lowest frequencies, depend on the mesh.", "Tunnelling between branches is in the conductivity, and is left out of the shares of the heat and of the medians.", "An element's sites are numbered in the order in which the structure lists them.", "Wavevectors q are in the reciprocal axes of the conventional cell.", "The remaining notes are on the crystal's structure and ground state.", "The gap in r²SCAN is typically 20 to 30% too narrow, by our tests."], "structure": {"cell": {"a": 9.821, "b": 8.862, "c": 5.261, "beta": 105.36}, "sites": [["Zr", "4e", 0, 0.1034, 0.25], ["Zr", "4e", 0, 0.6739, 0.25], ["P", "8f", 0.2097, 0.4079, 0.2533], ["N", "8f", 0.1211, 0.1043, 0.6561], ["N", "8f", 0.1285, 0.2578, 0.1343], ["N", "8f", 0.1435, 0.4698, 0.5002]], "relaxed_in": "r²SCAN", "starting_structure": "a calculated one from the Alexandria database"}, "values": {"conductivity_W_per_m_K": 8.6, "conductivity_by_axis_W_per_m_K": {"a": 8.5, "b": 6.7, "c": 9.9}, "principal_conductivities_W_per_m_K": [6.7, 8.2, 11], "isotopically_pure_conductivity_W_per_m_K": 8.7, "conductivity_in_100_nm_grains_W_per_m_K": 5.2, "conductivity_by_axis_within_one_100_nm_grain_W_per_m_K": {"a": 4.1, "b": 3.8, "c": 7.6}, "frequency_below_which_heat_is_carried_in_100_nm_grains_cm-1": {"50%": 122, "90%": 414}, "percent_of_heat_by_the_lowest_three_branches_in_100_nm_grains": 47, "lattice_thermal_diffusivity_mm2_per_s": 3.6, "isochoric_heat_capacity_MJ_per_m3_K": 2.36, "heat_carriers": {"median_free_path_nm": 58, "median_speed_km_per_s": 4.5, "median_lifetime_ps": 12, "percent_of_heat_capacity_that_carries_half_the_heat": 0.45}, "frequency_below_which_heat_is_carried_cm-1": {"50%": 74, "90%": 290}, "percent_of_heat_by_frequency_cm-1": {"0 to 50": 16, "50 to 100": 49, "100 to 150": 11, "150 to 200": 6, "200 to 250": 5, "250 to 300": 4, "300 to 350": 2, "350 to 400": 2, "400 to 450": 1, "450 to 500": 1, "over 500": 4}, "percent_of_heat_by_branch": {"1": 23, "2": 20, "3": 24, "4": 1, "5": 2, "6": 6, "7 to 60": 23}, "modes_that_carry_the_most_heat": [{"branch": 3, "at": "q = (1/5, 0, 0)", "equivalent_wavevectors": 2, "frequency_cm-1": 63, "speed_km_per_s": 8.7, "lifetime_ps": 82, "percent_of_heat": 12.5}, {"branch": 1, "at": "q = (1/5, 1/5, 0)", "equivalent_wavevectors": 4, "frequency_cm-1": 48, "speed_km_per_s": 4.5, "lifetime_ps": 77, "percent_of_heat": 6.1}, {"branch": 3, "at": "q = (0, 1/5, 0)", "equivalent_wavevectors": 2, "frequency_cm-1": 57, "speed_km_per_s": 7.4, "lifetime_ps": 30, "percent_of_heat": 3.7}, {"branch": 3, "at": "q = (0, 0, 1/7)", "equivalent_wavevectors": 2, "frequency_cm-1": 86, "speed_km_per_s": 8.9, "lifetime_ps": 14, "percent_of_heat": 3.0}, {"branch": 2, "at": "q = (1/5, 0, 0)", "equivalent_wavevectors": 2, "frequency_cm-1": 36, "speed_km_per_s": 5.5, "lifetime_ps": 41, "percent_of_heat": 2.6}, {"branch": 1, "at": "q = (1/5, 0, −1/7)", "equivalent_wavevectors": 2, "frequency_cm-1": 51, "speed_km_per_s": 4.8, "lifetime_ps": 41, "percent_of_heat": 2.5}, {"branch": 3, "at": "q = (1/5, 1/5, 0)", "equivalent_wavevectors": 4, "frequency_cm-1": 81, "speed_km_per_s": 7.1, "lifetime_ps": 12, "percent_of_heat": 2.4}, {"branch": 2, "at": "q = (0, 1/5, 0)", "equivalent_wavevectors": 2, "frequency_cm-1": 41, "speed_km_per_s": 5.3, "lifetime_ps": 33, "percent_of_heat": 2.2}], "heat_capacity_weighted_anharmonic_linewidth_percent_of_frequency": 1.4, "cubic_forces_at_classical_thermal_displacements_percent_of_harmonic": 12, "four_phonon_percent_of_heat_carrying_phonons_scattering": 5, "tunnelling_percent_of_conductivity": 6}, "ground_state": {"method": "r²SCAN", "program": "dft", "energy_above_hull_meV_per_atom": 0, "magnetic_order": "none"}, "notes_on_the_results": {"notes": ["The direction of the lowest principal value lies along b.", "The conductivity would be 5% higher without four-phonon scattering, and 1% lower in the relaxation-time approximation.", "Our own correction for the longest sound waves, which phono3py's mesh samples poorly, gives 17% of the conductivity.", "The grains' walls are taken to scatter every phonon. The conductivity in grains includes 0.51 W/(m K) of tunnelling, which was calculated again with the walls' scattering added to the modes' widths. The values by axis within one grain include tunnelling.", "Tunnelling isn't calculated again for the mean values without four-phonon scattering and with one isotope of each element, but is held at 0.51 W/(m K).", "By the fitted force constants, the lowest optical mode at Γ is 99 cm⁻¹, moving the atoms mostly along a, with 82% of its kinetic energy on Zr (62% on Zr1 and 21% on Zr2) and 10% on N; and the lowest mode of the waves that double the cell, at q = (1/2, 1/2, 1/2), is 95 cm⁻¹, with 84% of its kinetic energy on Zr (45% on Zr1 and 39% on Zr2). A mode can be low because its atoms are heavy, so these shares needn't show which atom is held most loosely.", "A separate calculation of its harmonic spectrum, by frozen waves, found no imaginary mode at its own wavevectors."]}, "run_times": {"this_property": ["Drawing of randomly displaced supercells: 2 s on 4 vCPUs (Intel Xeon).", "r²SCAN single point, 68 runs: from 6 s (80 atoms, 4 k-points) to 21 s (100 atoms, 2×2×2 k-mesh) on 16 vCPUs (AMD EPYC), summing to 13 min.", "r²SCAN single point, 6 runs: from 15 s (60 atoms, 6 k-points) to 26 s (100 atoms, 2 k-points) on 4 vCPUs (AMD EPYC), summing to 2.0 min.", "r²SCAN DFPT permittivity and Born charges with their ground state (20 atoms, 75 k-points, further k-points of its own for the field's response): 18 s on 16 vCPUs (AMD EPYC).", "phono3py and FourPhonon, phonon Boltzmann transport with three-phonon scattering and randomly sampled four-phonon processes, after a fit of force constants to given forces (20 atoms, 350 three-phonon q-points): 5.9 min on 16 vCPUs (AMD EPYC).", "Together these used 5.2 vCPU-hours."]}}